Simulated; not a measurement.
{"formula": "Zr6CuAs2", "space_group": "P-62m", "property": "relaxed structure and formation energy", "method": {"name": "r²SCAN", "program": "dft", "known_error": "On compounds other than oxides and halides in our tests, it missed measured formation enthalpies by 0.06 eV per atom and volumes by 1.6% on average. Its competing phases and elements may have used any of our builds. Put on one zero, their energies agreed within 0.13 meV per atom in nine of ten, but about one magnetic run in fifty ended in another state."}, "notes": ["A learned potential took the relaxation's first steps, and DFT finished it. No distortion of lower symmetry was looked for, except any that an order of spins or orbitals brings, so the crystal may be unstable against one.", "The hull is built from a list of measured and predicted phases of these elements, in the same method. Most of those were relaxed by a learned potential and then loosely by DFT, which in a few left the potential's cell as it was.", "In our tests the cohesive energies of 22 transition metals missed by 0.4 eV per atom on average, and a compound carries its elements' errors in proportion.", "The states at the Fermi level are averaged over about 0.1 eV.", "A label such as Zr1 counts that element's sites, in the structure's order.", "The formation energy is relative to ω-Zr (lower in r²SCAN than its usual form), fcc Cu and black As (not its usual form).", "Our list of phases has no other structure of this formula, so none was compared."], "values": {"formation_energy_eV_per_atom": -0.74, "energy_above_hull_meV_per_atom": 21, "cohesive_energy_eV_per_atom": 5.6, "band_gap_eV": 0.0, "states_at_fermi_level_per_eV_per_atom": 0.82, "unenhanced_sommerfeld_coefficient_mJ_per_K2_per_mol_of_atoms": 1.94, "density_g_per_cm3": 7.1, "volume_Å3_per_atom": 19.77, "magnetic_order": "none", "dimensions_of_bonding": 3, "is_polar": false, "nearest_neighbours_Å": {"Zr–Cu": 2.63, "Zr–As": 2.84}, "neighbours": {"Zr1": "4 As at 2.91 Å, 1 Cu at 3.07 Å and 8 Zr (2 at 3.12, 4 at 3.26 and 2 at 3.70 Å)", "Zr2": "2 Cu at 2.63 Å, 2 As at 2.84 Å and 10 Zr (8 at 3.12 to 3.26 and 2 at 3.70 Å)", "Cu": "9 Zr (6 at 2.63 and 3 at 3.07 Å)", "As": "9 Zr (3 at 2.84 and 6 at 2.91 Å)"}, "shortest_distances_of_other_pairs_Å": {"Cu–Cu": 3.7}, "lowest_mixture_of_other_formulas": [{"formula": "Zr3As", "space_group": "P4_2/n", "share_of_atoms": 0.64, "formation_energy_eV_per_atom": -0.834, "structure_is_from": "the Materials Project"}, {"formula": "Zr7Cu10", "space_group": "Cmce", "share_of_atoms": 0.189, "formation_energy_eV_per_atom": -0.183, "structure_is_from": "the Materials Project"}, {"formula": "Zr7As4", "space_group": "C2/m", "share_of_atoms": 0.171, "formation_energy_eV_per_atom": -1.126, "structure_is_from": "the Materials Project"}], "energy_above_that_mixture_meV_per_atom": 21}, "structure": {"cell": {"a": 7.449, "c": 3.703}, "sites": [["Zr", "3f", 0.4124, 0, 0], ["Zr", "3g", 0.7497, 0, 0.5], ["Cu", "1a", 0, 0, 0], ["As", "2d", "1/3", "2/3", 0.5]], "relaxed_in": "r²SCAN", "before_relaxation": {"source": "a calculated one from the Alexandria database", "space_group": "P-62m", "cell": {"a": 7.48, "c": 3.709}, "sites": [["Zr", "3f", 0.4126, 0, 0], ["Zr", "3g", 0.7474, 0, 0.5], ["Cu", "1a", 0, 0, 0], ["As", "2d", "1/3", "2/3", 0.5]]}}, "notes_on_the_results": {"notes": ["Through its 4 As, Zr1 shares edges with 8 Zr, and corners with 16 Zr (Zr–As–Zr 69 to 140°). Through its 2 As, Zr2 shares edges with 2 Zr, and corners with 12 Zr (Zr–As–Zr 69 to 140°). That count leaves out Cu.", "The relaxed crystal is itself among the listed phases, one built by analogy with a form of Zr₆CuBi₂.", "No lower state came from starting with parallel or opposed spins. The first, coarse run had moments, which died in the relaxation."]}, "run_times": {"relaxation_and_ground_state": ["The learned potential PET-MAD, first guess at the structure, which DFT may not use (9 atoms): 9 s on 4 vCPUs (AMD EPYC).", "r²SCAN single point, 13 runs (9 atoms): from 10 s (360 k-points, light settings) to 50 s (250 k-points, spin-polarised, light settings) on 4 vCPUs (AMD EPYC), summing to 5.3 min.", "r²SCAN single point, 4 runs (18 atoms, spin-polarised, light settings): from 19 s (5×5×5 k-mesh) to 50 s (180 k-points) on 16 vCPUs, summing to 2.1 min.", "r²SCAN relaxation, 2 runs (9 atoms, 250 k-points, spin-polarised, 5 steps): 20 to 23 s each on 16 vCPUs (AMD EPYC).", "r²SCAN single point with band energies (9 atoms, 297 k-points, bands at 132 k-points): 8 s on 16 vCPUs (AMD EPYC).", "Together these used 69 vCPU-minutes."]}}